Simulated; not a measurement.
{"formula": "KO2", "space_group": "Immm", "property": "relaxed structure and ground state", "method": {"name": "r²SCAN+rVV10", "program": "dft", "in_general": "The crystal is relaxed with density functional theory in a plane-wave PAW code, using r²SCAN+rVV10, with spin. That is r²SCAN, a meta-GGA functional, with the nonlocal rVV10 term for dispersion forces. DFT starts from a learned potential's guess (PET-MAD or PET-OMat) where that lies near the starting structure, and from the starting structure too where the guess goes far. A few collinear magnetic orders are tried wherever a moment survives, and the relaxation keeps the starting symmetry unless such an order lowers it. All this is at 0 K, for perfectly ordered crystals, without zero-point energy, spin–orbit coupling or a Hubbard U.", "caveats": ["The ground state's runs didn't search the filling of the open d or f shell, so a state of lower energy, perhaps with a gap, may have been missed."]}, "caution": "Some of these results are doubtful; see the notes after them.", "values": {"volume_Å3_per_atom": 16.27, "density_g_per_cm3": 2.42, "formation_energy_eV_per_atom": -0.998, "cohesive_energy_eV_per_atom": 3.2, "band_gap_eV": 0.0, "magnetic_order": "ferromagnetic", "net_spin_moment_μB_per_formula_unit": 1.0, "largest_atomic_spin_moment_μB": 0.32}, "structure": {"cell": {"a": 3.626, "b": 4.046, "c": 6.653}, "sites": [["K", "2a", 0, 0, 0], ["O", "4i", 0, 0, 0.3998]], "relaxed_in": "r²SCAN+rVV10", "starting_structure": "a measured one from the Crystallography Open Database", "before_relaxation": {"space_group": "I4/mmm", "cell": {"a": 4.033, "c": 6.699}, "sites": [["K", "2a", 0, 0, 0], ["O", "4e", 0, 0, 0.4045]]}}, "measured": ["Measured at an unlisted temperature, in space group I4/mmm: a = 4.033 Å and c = 6.699 Å (Abrahams and Kalnajs, Acta Crystallographica 8, 503, 1955; COD 2310803). The relaxed volume is 10.4% smaller. The relaxed crystal is less symmetric than the measured one: its cell's shape differs by strains of up to 7.0%, and its atoms are displaced by up to 0.03 Å."], "notes_on_the_results": {"notes": ["Relaxed KO₂: space group Immm, 3 atoms in the primitive cell, 16.27 Å³ per atom, 2.42 g/cm³", "The crystal began in space group I4/mmm with 3 atoms in the primitive cell, and lost some of that symmetry.", "Neighbours: K has 10 O (2 at 2.66 and 8 at 2.80 Å). O has 1 O at 1.33 Å and 5 K (1 at 2.66 and 4 at 2.80 Å). The shortest K–K distance is 3.63 Å.", "Formation energy: −0.998 eV per atom, from bcc K (space group Im-3m) and O₂ molecules.", "Cohesive energy: 3.20 eV per atom, from free atoms. The elements' own are K 0.92, O 2.85.", "Magnetism: undecided, since the lowest states are too close to rank with confidence. One has opposed spins and no net moment, and the results here are for another, which is ferromagnetic, with a net moment of 1.00 μB per formula unit (μ₀M = 0.239 T). The moments within atomic spheres, whose radii are about 0.4 of each atom's shortest bond and so grow with it, are O 0.32 μB.", "This is the lowest state found from six collinear starts. On the structure to which parallel spins first relaxed, rougher runs with fewer k-points give the states these energies in meV per O, by the share of O–O pairs that are opposed: half at 3.34 Å, half at 3.82 Å and half at 6.49 Å, −3.7; parallel, 0; half at 3.34 Å, all at 3.82 Å and all at 6.49 Å, +24; all at 3.34 Å, none at 3.82 Å and none at 6.49 Å, +59. With each relaxed and with the full k-points, the best other state lies 3.3 meV per O higher. The list leaves out further states, from +70 up.", "Parallel spins gain 19.5 meV per O by a distortion that changes the crystal's symmetry, to which an opposed order led, and the comparison allows for that.", "Band gap (r²SCAN+rVV10): none, or under 0.05 eV, as the valence and conduction bands touch or nearly do. The density of states at the Fermi level, averaged over about 0.1 eV, is 0.10 per eV per atom. Its spin polarisation is 100%, in favour of the minority spin. It is a half-metal: the majority spin has a gap of 5.19 eV, with the Fermi level 0.65 eV above the gap's lower edge. But its O₂ or O₃ groups have unpaired electrons, which r²SCAN+rVV10 spreads into a band. The superoxides of K, Rb and Cs are really insulators (Kováčik et al., 2012, arXiv:1206.1423), and this crystal may well be one too."]}, "run_times": {"this_calculation": ["r²SCAN+rVV10 single point, 8 runs: from 3 s (3 atoms, 200 k-points, spin-polarised) to 15 s (6 atoms, 256 k-points, spin-polarised, light settings) on 4 vCPUs, summing to 48 s.", "r²SCAN+rVV10 single point, 4 runs (spin-polarised): from 8 s (6 atoms, 1,008 k-points) to 18 s (12 atoms, 128 k-points, light settings) on 16 vCPUs, summing to 50 s.", "r²SCAN+rVV10 relaxation (3 atoms, 800 k-points, spin-polarised, 6 steps): 8 s on 4 vCPUs (AMD EPYC).", "r²SCAN+rVV10 relaxation, 5 runs (spin-polarised): from 4 s (6 atoms, 192 k-points, 2 steps) to 25 s (6 atoms, 1,008 k-points, 5 steps) on 16 vCPUs (AMD EPYC), summing to 49 s.", "r²SCAN+rVV10 single point with band energies, 5 runs (3 atoms, 4,320 k-points, spin-polarised): from 10 s (bands at 15 k-points) to 25 s (bands at 2,119 k-points) on 16 vCPUs (AMD EPYC), summing to 82 s.", "Together these used 52 vCPU-minutes."]}}